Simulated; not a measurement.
{"formula": "ThNiIn", "space_group": "P-62m", "property": "orbital make-up of the electronic states", "method": {"name": "r²SCAN, with Löwdin's projections of the states", "program": "our DFT code", "known_error": "In our tests on 61 crystals, our DFT code and VASP agreed within 0.05 eV on a centre and 1 point on a share nine times in ten, but another choice of orbitals often changes a share by 10 to 60% of itself, and typically moves a centre by 0.1 eV, or by 0.3 for an early metal's d and 0.7 for a metal's p."}, "notes": ["Our DFT code projects the states on free atoms' orbitals, made orthogonal by Löwdin's method, and our own script averages over energy, so counts and shares are approximate.", "A shell's centre is the mean energy of the middle 80% of its filled states, over all its element's atoms, and its marks are the means around their 10% and 90% points. Its count includes its share of the bonds, so a formally empty shell has one too.", "Energies are from the Fermi level, and states are counted down to −12 eV, or −17 for Th 6d, In 5s and In 5p. A shell may have gaps between its marks, so its centre is a mean and needn't be a level. Weight in a distant band can pull a mark far out, and the centre too.", "Densities of states are of both spins, and are converged to about 5%, except beside narrow peaks and in dips. Those at the Fermi level are averaged over about 0.1 eV, so beside a steep edge they take in its tail.", "The rest of the states lies in shells that aren't named, such as most elements' outer s, or in no orbital, as between the atoms. Most metals' empty p shells aren't projected on, so their neighbours' counts and shares take in part of that weight.", "The d shell of Th is wide enough to take in part of the neighbours' states, so its weight in the filled states and at the Fermi level can be too high.", "The f shell of Th is empty in the free atom, so its count is mixed in from other states, and its weight in the filled states and at the Fermi level depends much on the projection.", "These states are calculated without spin–orbit coupling, which would split In 5p, Th 5f and Th 6d."], "structure": {"cell": {"a": 7.325, "c": 4.15}, "sites": [["Th", "3f", 0.4182, 0, 0], ["Ni", "1a", 0, 0, 0], ["Ni", "2d", "1/3", "2/3", 0.5], ["In", "3g", 0.7577, 0, 0.5]], "relaxed_in": "r²SCAN", "starting_structure": "a calculated one from the Materials Project"}, "values": {"filled_shells": {"Th 6d": {"electrons_per_atom": 2.9, "centre_eV": -2.37, "lower_mark_eV": -5.4, "upper_mark_eV": -0.4}, "Th 5f": {"electrons_per_atom": 0.5, "centre_eV": -1.45, "lower_mark_eV": -3.2, "upper_mark_eV": -0.3}, "Ni 3d": {"electrons_per_atom": 8.8, "centre_eV": -2.0, "lower_mark_eV": -2.7, "upper_mark_eV": -1.2}, "In 5s": {"electrons_per_atom": 1.1, "centre_eV": -5.94, "lower_mark_eV": -8.0, "upper_mark_eV": -2.5}, "In 5p": {"electrons_per_atom": 2.2, "centre_eV": -2.47, "lower_mark_eV": -5.6, "upper_mark_eV": -0.5}}, "states_at_the_fermi_level_per_eV_per_atom": 0.51, "mean_states_per_eV_per_atom_in_ranges_from_the_fermi_level": {"−1.5 to 0 eV": 0.78, "−0.3 to 0 eV": 0.48, "0 to 0.3 eV": 0.55, "0 to 1.5 eV": 0.72}, "shares_at_the_fermi_level_percent": {"Th 6d": 44, "In 5p": 19, "Ni 3d": 15, "Th 5f": 10, "In 5s": 1, "the rest": 10}, "states_at_the_fermi_level_per_eV_per_atom_of_its_element": {"Th 6d": 0.67, "Th 5f": 0.16, "Ni 3d": 0.23, "In 5s": 0.015, "In 5p": 0.28}}, "ground_state": {"method": "r²SCAN", "program": "our DFT code", "energy_above_hull_meV_per_atom": 0, "magnetic_order": "none"}, "notes_on_the_results": {"notes": ["Within 1.5 eV of the Fermi level the density of states, per eV and atom and averaged over about 0.1 eV, is highest (1.37) at the upper end of that range. Within 1.5 eV of the Fermi level it is lowest (0.44) at −0.15 eV."]}, "run_times": {"this_property": ["Our DFT code, r²SCAN single point with density of states (9 atoms, 324 k-points, 1,936-point k-mesh for the density of states): 30 s on 16 vCPUs (AMD EPYC)."]}}